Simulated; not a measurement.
{"formula": "YBiFe2O6", "space_group": "R3", "property": "infrared spectrum", "method": {"name": "r²SCAN+U (U = 2.5 eV on Fe), from the harmonic vibrations at Γ and the Born charges, with those charges from Berry phases, and with the electronic permittivity in HSE06", "program": "dft", "known_error": "In our tests of r²SCAN on 200 measured infrared and Raman lines of 41 crystals, half of the frequencies were within 1.6% and nine in ten within 7%, soft ones worst, but no intensity was compared with a measurement; none of those tests was on a magnet."}, "notes": ["In our tests HSE06's electronic permittivity was 5% below the measured one in MnO, and 7 to 25% below PBEsol+U's in four oxides.", "By symmetry, the optical modes are 9A + 9E, seen in both Raman and infrared spectra.", "Only a few kinds of bond are examined in naming a mode's motion, so it may also stretch others.", "The lines are at their harmonic, transverse frequencies. Stability away from Γ wasn't calculated. Intensities are areas, averaged over directions and for a mole of the formula as it's written. A relative one has the largest as 100. Brackets give the direction of the field that is absorbed. Only the main shares of the kinetic energy are given.", "r²SCAN can greatly overstate the polar distortion of a salt of Pb or Bi, and the frequencies and the static permittivity may then be well off.", "The values leave out spin–orbit coupling.", "The remaining notes are on the crystal's structure and ground state.", "In our tests on oxides, the gap in r²SCAN with a U missed measured ones by 0.5 eV on average, and was about as often too wide as too narrow.", "With spin–orbit coupling a gap in r²SCAN+U is usually too narrow, so it needn't be nearer the real one than the gap without.", "r²SCAN+U can choose the wrong magnetic order, or give one to a crystal that really has none."], "values": {"infrared_active_lines": 18, "strongest_line_cm-1": 275, "its_intensity_km_per_mol": 3677, "total_intensity_km_per_mol": 11288, "highest_polar_longitudinal_frequency_cm-1": 664, "lines": [{"frequency_cm-1": 117, "symmetry": "E (⊥ c)", "relative_intensity": 17, "raman_active": true, "kinetic_energy": "Bi 54%, O 17%, Y 16%"}, {"frequency_cm-1": 127, "symmetry": "A (∥ c)", "relative_intensity": 1, "raman_active": true, "kinetic_energy": "Bi 51%, Y 24%, Fe 18%"}, {"frequency_cm-1": 190, "symmetry": "A (∥ c)", "relative_intensity": 10, "raman_active": true, "kinetic_energy": "Y 52%, Fe 28%, O 17%"}, {"frequency_cm-1": 197, "symmetry": "E (⊥ c)", "relative_intensity": 15, "raman_active": true, "kinetic_energy": "Y 52%, O 26%, Fe 20%"}, {"frequency_cm-1": 244, "symmetry": "E (⊥ c)", "relative_intensity": 7, "raman_active": true, "kinetic_energy": "O 72%, Fe 21%"}, {"frequency_cm-1": 275, "symmetry": "A (∥ c)", "relative_intensity": 48, "raman_active": true, "kinetic_energy": "O 49%, Fe 48%"}, {"frequency_cm-1": 275, "symmetry": "E (⊥ c)", "relative_intensity": 100, "raman_active": true, "kinetic_energy": "O 60%, Fe 35%"}, {"frequency_cm-1": 287, "symmetry": "E (⊥ c)", "relative_intensity": 32, "raman_active": true, "kinetic_energy": "Fe 70%, O 27%", "motion": "stretches Fe–O"}, {"frequency_cm-1": 302, "symmetry": "A (∥ c)", "relative_intensity": 12, "raman_active": true, "kinetic_energy": "Fe 61%, O 32%"}, {"frequency_cm-1": 313, "symmetry": "A (∥ c)", "relative_intensity": 1, "raman_active": true, "kinetic_energy": "O 82%, Fe 17%"}, {"frequency_cm-1": 322, "symmetry": "E (⊥ c)", "relative_intensity": 13, "raman_active": true, "kinetic_energy": "O 96%"}, {"frequency_cm-1": 353, "symmetry": "A (∥ c)", "relative_intensity": 5, "raman_active": true, "kinetic_energy": "O 96%"}, {"frequency_cm-1": 413, "symmetry": "E (⊥ c)", "relative_intensity": 2, "raman_active": true, "kinetic_energy": "O 93%", "motion": "stretches Fe–O"}, {"frequency_cm-1": 442, "symmetry": "E (⊥ c)", "relative_intensity": 17, "raman_active": true, "kinetic_energy": "O 92%", "motion": "stretches Fe–O"}, {"frequency_cm-1": 478, "symmetry": "A (∥ c)", "relative_intensity": 0, "raman_active": true, "kinetic_energy": "O 99%"}, {"frequency_cm-1": 513, "symmetry": "A (∥ c)", "relative_intensity": 9, "raman_active": true, "kinetic_energy": "O 99%", "motion": "stretches Fe–O"}, {"frequency_cm-1": 530, "symmetry": "E (⊥ c)", "relative_intensity": 16, "raman_active": true, "kinetic_energy": "O 98%", "motion": "stretches Fe–O"}, {"frequency_cm-1": 657, "symmetry": "A (∥ c)", "relative_intensity": 0, "raman_active": true, "kinetic_energy": "O 99%", "motion": "stretches Fe–O"}]}, "structure": {"cell": {"a": 5.507, "c": 13.753}, "sites": [["Y", "3a", 0, 0, 0], ["Bi", "3a", 0, 0, 0.5004], ["Fe", "3a", 0, 0, 0.224], ["Fe", "3a", 0, 0, 0.7265], ["O", "9b", 0.076, 0.3515, 0.292], ["O", "9b", 0.0971, 0.7487, 0.7939]], "relaxed_in": "r²SCAN+U (U = 2.5 eV on Fe)", "starting_structure": "a calculated one from the Open Quantum Materials Database"}, "ground_state": {"method": "r²SCAN+U", "program": "dft", "energy_above_hull_meV_per_atom": 41, "magnetic_order": "ferrimagnetic"}, "notes_on_the_results": {"notes": ["The Born charges, as means over directions and each element's atoms, are 3.96 for Y, 4.74 for Bi, 3.93 for Fe and −2.76 for O. A line's dipole needn't follow from the mean Born charges, since their principal values run from −3.49 to −1.84 for O.", "The remaining notes are on the crystal's structure and ground state.", "Its opposed Fe moments are equal, as in an antiferromagnet, and it counts as ferrimagnetic only because no symmetry relates their sites."]}, "run_times": {"this_property": ["r²SCAN+U finite-difference Γ-point phonons with their ground state (10 atoms, 5×5×5 k-mesh, spin-polarised): 2.8 min on 16 vCPUs (Intel Xeon).", "r²SCAN+U single point with Berry-phase polarisation (10 atoms, 6×6×6 k-mesh, spin-polarised): 10 s on 4 vCPUs (AMD EPYC).", "r²SCAN+U single point with Berry-phase polarisation, 20 runs (10 atoms, 6×6×6 k-mesh, spin-polarised): 15 to 42 s each on 16 vCPUs, summing to 7.3 min.", "HSE06 single point (10 atoms, 50 k-points, spin-polarised): 17 s on 16 vCPUs (Intel Xeon).", "HSE06 DFPT permittivity and Born charges with their ground state (10 atoms, 50 k-points, further k-points of its own for the field's response, spin-polarised): 3.8 min on 16 vCPUs (Intel Xeon).", "Together these used 3.8 vCPU-hours."]}}